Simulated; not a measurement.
{"formula": "Zr6Tl2H", "space_group": "Fm-3m", "property": "electric field gradients and quadrupole couplings", "method": {"name": "r²SCAN", "program": "dft", "known_error": "In our tests on 74 crystals, 83 quadrupole couplings of various elements lay typically 10% from the measured ones, and within 25% four times in five, though small ones can be far off."}, "notes": ["The gradients are for atoms at rest. Vzz is the tensor's principal value of largest size. A coupling is the size of eQVzz/h, for the isotope's tabulated quadrupole moment Q (Stone, IAEA, INDC(NDS)-0833, 2021).", "Spin–orbit coupling is left out, which can move the gradients at and beside Tl. In our tests it moved some heavy elements' by next to nothing, and Bi's in Bi₂Se₃ by over half.", "Our tests had no ²H."], "values": {"sites": {"Zr": {"Vzz_1e21_V_per_m2": -6.62, "asymmetry": 0.0, "Vzz_axis": "along ⟨100⟩ (towards a neighbouring H)", "isotope": "91Zr", "quadrupole_coupling_size_MHz": 28.2, "highest_NQR_line_MHz": 8.45}, "Tl": {"Vzz_1e21_V_per_m2": 0.0}, "H": {"Vzz_1e21_V_per_m2": 0.0}}}, "structure": {"cell": {"a": 8.971}, "sites": [["Zr", "24e", 0.2505, 0, 0], ["Tl", "8c", 0.25, 0.25, 0.25], ["H", "4a", 0, 0, 0]], "relaxed_in": "r²SCAN", "starting_structure": "a calculated one from the Alexandria database"}, "ground_state": {"method": "r²SCAN", "program": "dft", "energy_above_hull_meV_per_atom": 8, "magnetic_order": "none"}, "notes_on_the_results": {"notes": ["Among the atoms of Zr, Vzz lies along 3 different directions."]}, "run_times": {"this_property": ["r²SCAN single point with electric field gradients, 2 runs (9 atoms): 20 s (1,024 k-points) and 24 s (13×13×13 k-mesh) on 4 vCPUs (Intel Xeon)."]}}